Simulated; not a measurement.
{"formula": "PdBi", "space_group": "P6_3/mmc", "property": "vacancy", "of": {"defect": "Bi vacancy", "charge": 0}, "method": {"name": "r²SCAN supercell, relaxed in a fixed cell", "program": "dft", "known_error": "In 25 pure metals the vacancy's energy was 0.3 eV from the measured one on average and up to 1.1 eV off; no alloy or metallic compound was checked, and of magnetic compounds only two oxides, whose O vacancies were 0.3 and 0.9 eV too high."}, "notes": ["It is in a supercell of 48 atoms that repeats every 10.3 Å.", "In the compound the chemical potential of Bi is at most its element's, and wherever it is lower, the vacancy costs less by as much.", "The values leave out spin–orbit coupling."], "caution": "Some of these results are doubtful; see the notes after them.", "structure": {"cell": {"a": 4.265, "c": 5.747}, "sites": [["Pd", "2a", 0, 0, 0], ["Bi", "2c", "1/3", "2/3", 0.25]], "relaxed_in": "r²SCAN", "starting_structure": "a measured one from the Crystallography Open Database"}, "values": {"formation_energy_with_its_atom_put_in_its_element_eV": 1.93, "the_same_with_no_atom_moved_eV": 2.1, "element_as": "rhombohedral Bi (space group R-3m)", "change_of_net_moment_muB": 0.0}, "ground_state": {"method": "r²SCAN", "program": "dft", "energy_above_hull_meV_per_atom": 0, "magnetic_order": "none"}, "notes_on_the_results": {"notes": ["The energy with no atom moved is rough, since it adds the gain by relaxing as found on the relaxation's coarser k-points.", "Relaxing moves the nearest atoms: 6 Pd by under 0.01 Å.", "The final run's finer k-points raised the vacancy's energy by 0.38 eV, which is included. A learned potential (PET-OMat) gave DFT its first guess, and found no other low minimum by pushing the atoms around this vacancy."]}, "run_times": {"this_property": ["The learned potential PET-OMat, relaxations of a supercell with a vacancy (47 atoms, 1 defect position): 35 s on 16 vCPUs (AMD EPYC).", "r²SCAN relaxation in a fixed cell, 2 runs (3×3×3 k-mesh, 4 steps): 36 s (48 atoms) and 44 s (47 atoms) on 16 vCPUs (AMD EPYC).", "r²SCAN single point, 4 runs (47 atoms): from 31 s (3×3×3 k-mesh) to 80 s (128 k-points) on 16 vCPUs (AMD EPYC), summing to 4.0 min.", "r²SCAN single point, 2 runs (4 atoms): 8 s (324 k-points) and 18 s (1,536 k-points) on 4 vCPUs (AMD EPYC).", "Together these used 96 vCPU-minutes.", "Its runs, timed or not, include those on the perfect crystal, but not any shared ones behind its element's energy."]}}